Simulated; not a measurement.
{"formula": "BiMn2OsO8", "space_group": "Cmmm", "property": "electric field gradients and quadrupole couplings", "method": {"name": "r²SCAN+U (U = 1.7 eV on Mn)", "program": "dft", "known_error": "In our tests on 74 crystals, none a known magnet or with a U, 83 quadrupole couplings lay typically 10% from the measured ones, but small ones can be far off, and in four salts with nearly degenerate d orbitals Fe's Mössbauer splittings were mostly 1.6 to 3 times too large."}, "notes": ["The gradients are for atoms at rest. Vzz is the tensor's principal value of largest size. A coupling is the size of eQVzz/h, for the isotope's tabulated quadrupole moment Q (Stone, IAEA, INDC(NDS)-0833, 2021, and for Bi arXiv:2503.19488). A site's number counts its element's sites in the structure's order. The gradients are calculated with harder PAW data than usual, which can change the gradients at elements other than Bi by about a tenth.", "Spin–orbit coupling is left out, which can move the gradients at and beside Bi and Os. In our tests it moved some heavy elements' by next to nothing, and Bi's in Bi₂Se₃ by over half.", "The gradients are those of the magnetic state, whose order, uneven filling of the orbitals or slight distortion can give a site a gradient or an asymmetry that the structure's symmetry forbids. Where it makes a site's atoms differ, the largest is given. An NQR line leaves out the hyperfine field of that order, which would split it.", "The remaining notes are on the crystal's structure and ground state.", "The magnetic orders were compared without spin–orbit coupling, which is strong on Os, and can change which is lowest.", "r²SCAN+U can choose the wrong magnetic order, or give one to a crystal that really has none."], "caution": "Some of these results are doubtful; see the notes after them.", "structure": {"cell": {"a": 6.537, "b": 6.464, "c": 6.504}, "sites": [["Bi", "2a", 0, 0, 0], ["Mn", "4l", 0, 0.5, 0.2551], ["Os", "2d", 0, 0, 0.5], ["O", "4g", 0.3199, 0, 0], ["O", "4h", 0.2842, 0, 0.5], ["O", "8n", 0, 0.1999, 0.2756]], "relaxed_in": "r²SCAN+U (U = 1.7 eV on Mn)", "starting_structure": "a calculated one from the Alexandria database"}, "values": {"sites": {"Bi": {"Vzz_1e21_V_per_m2": 44.0, "asymmetry": 0.94, "Vzz_axis": "along b", "isotope": "209Bi", "quadrupole_coupling_size_MHz": 449, "highest_NQR_line_MHz": 69.3}, "Mn": {"Vzz_1e21_V_per_m2": -1.97, "asymmetry": 0.1, "isotope": "55Mn", "quadrupole_coupling_size_MHz": 15.7, "highest_NQR_line_MHz": 4.71}, "O1": {"Vzz_1e21_V_per_m2": -9.76, "asymmetry": 0.74, "isotope": "17O", "quadrupole_coupling_size_MHz": 6.04, "highest_NQR_line_MHz": 1.67}, "O2": {"Vzz_1e21_V_per_m2": -2.17, "asymmetry": 0.59, "isotope": "17O", "quadrupole_coupling_size_MHz": 1.34, "highest_NQR_line_MHz": 0.38}, "O3": {"Vzz_1e21_V_per_m2": -8.52, "asymmetry": 0.13, "isotope": "17O", "quadrupole_coupling_size_MHz": 5.28, "highest_NQR_line_MHz": 1.58}}}, "ground_state": {"method": "r²SCAN+U", "program": "dft", "energy_above_hull_meV_per_atom": 94, "magnetic_order": "antiferromagnetic", "kind_of_order_is_decided_in_this_method": false}, "notes_on_the_results": {"notes": ["By Löwdin's projections, Bi's p orbital along the axis of Vzz holds 0.50 electrons, and the two across it 0.56 each on average. These counts move charge from anions to cations, so they compare only between sites with like neighbours, and to about 0.03 electron. In our tests an imbalance of under 0.2 electron followed the gradient poorly.", "At Mn, Os, O1, O2 and O3, a coarser mesh of k-points may change the gradient by up to a quarter, or by 0.04 × 10²¹ V/m² where it is small.", "Where the asymmetry is near 1, Vzz's sign and axis say little.", "The remaining notes are on the crystal's structure and ground state.", "The electrons with a U may settle in several states, and this is the lowest that a search found in this cell.", "The crystal comes out as a metal with its U, which suits insulators: a U favours moments, and an order of charges or orbitals that would open a gap can be missed."]}, "run_times": {"this_property": ["r²SCAN+U single point with electric field gradients, 2 runs (24 atoms, spin-polarised, 800 eV cutoff): 77 s (320 k-points) and 2.8 min (686 k-points) on 16 vCPUs (Intel Xeon).", "r²SCAN+U single point (24 atoms, 320 k-points, spin-polarised): 59 s on 16 vCPUs (Intel Xeon).", "Together these used 81 vCPU-minutes."]}}